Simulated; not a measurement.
{"formula": "Cu14AgGa", "space_group": "Amm2", "property": "Bader charges", "method": {"name": "r²SCAN, with Bader's analysis of the density", "program": "our DFT code", "known_error": "In our tests on over 100 crystals, our DFT code's and VASP's mean charges of an element differed by 0.01 e in the median, and by about 0.3 e at most, in perchlorates, where our DFT code's match a calculation with all the electrons."}, "notes": ["A Bader charge is not an oxidation state: in a salt it's usually smaller, and in an alloy it also counts how the atoms share the space.", "Our own script averages the atoms' charges, and gives any maximum of the density on a bond between two like atoms of a non-metal or metalloid to those atoms.", "Electrons between the atoms, as in an electride, count as an atom's unless the density has a maximum there."], "values": {"mean_charges_e": {"Cu": 0.0, "Ag": -0.24, "Ga": 0.29}, "mean_basin_volumes_Å3": {"Cu": 11.8, "Ag": 15.1, "Ga": 12.6}}, "structure": {"cell": {"a": 8.393, "b": 5.158, "c": 8.887}, "sites": [["Cu", "2a", 0, 0, 0], ["Cu", "2a", 0, 0, 0.4987], ["Cu", "4c", 0.2412, 0, 0.6642], ["Cu", "4c", 0.249, 0, 0.1654], ["Cu", "4d", 0, 0.2477, 0.2487], ["Cu", "4e", 0.5, 0.249, 0.583], ["Cu", "8f", 0.2415, 0.2475, 0.418], ["Ag", "2b", 0.5, 0, 0.8335], ["Ga", "2b", 0.5, 0, 0.3339]], "relaxed_in": "r²SCAN", "starting_structure": "a calculated one from the Alexandria database"}, "ground_state": {"method": "r²SCAN", "program": "our DFT code", "energy_above_hull_meV_per_atom": 44, "magnetic_order": "none"}, "run_times": {"this_property": ["Our DFT code, r²SCAN single point with Bader charges (16 atoms, 1,080 k-points): 1.9 min on 16 vCPUs (Intel Xeon)."]}}